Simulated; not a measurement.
{"formula": "Sr4FePtO8", "space_group": "Cmmm", "property": "phonon spectrum", "method": {"name": "harmonic phonons by finite displacements in r²SCAN+U", "program": "The DFT code for the forces and phonopy 4.13 for the interpolation, with our own scripts for the force constants and sums", "known_error": "In our tests on crystals that r²SCAN makes magnetic metals, the highest optical frequency at Γ, without any longitudinal shift, was typically 4% from the measured one and at worst 19% (12 crystals), but it gave a stable ferromagnet (hcp Co) a large imaginary mode in two programs."}, "notes": ["The force constants are from frozen waves at 6 distinct wavevectors, on a superlattice that is at least 11 Å across.", "The electrons are smeared by 0.15 eV, which weakens any anomaly that comes from the Fermi surface.", "The sums over the modes are given whether or not the crystal survives to each temperature, and leave out anharmonicity, thermal expansion, the electrons' part and the spins' part.", "The k-points can move a metal's low modes far: in our tests a denser mesh raised one by half in one metal, and made a large imaginary one real in another.", "An instability that the Fermi surface causes between the calculated wavevectors could be missed, as could a weak one to a uniform strain.", "The Debye temperature is that of a Debye spectrum with the same mean frequency, and can lie far from the usual one, which rests on the sound waves.", "The dispersion's lines are in the reciprocal axes of the conventional cell, and run from Γ up to the wave that doubles the primitive cell. A point with * is interpolated, which is least sure for the lowest branches, and can make a real mode imaginary.", "Wavevectors q are in the reciprocal axes of the conventional cell. After ≡ comes the shortest equivalent one.", "The values leave out spin–orbit coupling.", "The remaining notes are on the crystal's structure and ground state.", "r²SCAN+U can choose the wrong magnetic order, or give one to a crystal that really has none."], "caution": "Some of these results are doubtful; see the notes after them.", "structure": {"cell": {"a": 5.547, "b": 12.468, "c": 5.552}, "sites": [["Sr", "4i", 0, 0.3561, 0], ["Sr", "4j", 0, 0.1429, 0.5], ["Fe", "2a", 0, 0, 0], ["Pt", "2c", 0.5, 0, 0.5], ["O", "4i", 0, 0.1576, 0], ["O", "4j", 0, 0.337, 0.5], ["O", "8o", 0.2489, 0, 0.2483]], "relaxed_in": "r²SCAN+U (U = 2.5 eV on Fe)", "starting_structure": "a calculated one, made by putting other elements into a structure from the Materials Project or the Crystallography Open Database and relaxing it with the learned potential PET-OMat"}, "values": {"has_imaginary_modes": false, "highest_frequency_cm-1": 658, "optical_frequencies_at_gamma_cm-1": [68, 91, 113, 113, 114, 116, 127, 132, 138, 140, 143, 171, 179, 189, 194, 219, 237, 237, 238, 238, 260, 269, 278, 295, 296, 323, 336, 337, 349, 350, 362, 418, 449, 532, 553, 575, 634, 635, 637], "frequencies_at_zone_boundary_cm-1": {"q = (1, 0, 0) ≡ (0, 1, 0)": [65, 65, 70, 90, 95, 96, 114, 116, 128, 128, 134, 140, 143, 147, 153, 166, 172, 189, 215, 217, 222, 234, 242, 260, 274, 279, 282, 298, 298, 336, 338, 349, 349, 355, 393, 477, 531, 546, 590, 634, 635, 637], "q = (1, 0, 1/2) ≡ (0, 1, 1/2)": [68, 82, 84, 104, 105, 108, 114, 117, 138, 143, 144, 151, 155, 156, 156, 169, 172, 183, 200, 206, 225, 227, 230, 233, 240, 288, 296, 304, 315, 323, 329, 336, 347, 372, 386, 490, 535, 565, 573, 609, 656, 657], "q = (1/2, 1/2, 0)": [76, 88, 90, 97, 102, 108, 113, 117, 127, 134, 150, 153, 158, 164, 165, 167, 173, 182, 201, 208, 219, 228, 236, 244, 291, 293, 294, 304, 313, 319, 332, 336, 340, 373, 400, 465, 556, 558, 566, 614, 657, 657], "q = (0, 0, 1/2)": [78, 79, 86, 90, 108, 111, 112, 113, 119, 120, 145, 151, 171, 171, 174, 183, 186, 189, 191, 201, 212, 229, 238, 245, 295, 300, 301, 302, 305, 320, 333, 337, 338, 363, 450, 451, 531, 565, 569, 617, 657, 658], "q = (1/2, 1/2, 1/2)": [97, 98, 99, 100, 105, 109, 110, 111, 119, 126, 127, 140, 142, 151, 156, 167, 188, 224, 240, 242, 250, 256, 264, 284, 286, 288, 292, 294, 301, 303, 307, 371, 374, 375, 407, 476, 543, 554, 566, 600, 629, 630]}, "dispersion_cm-1": {"(ζ, 0, 0)": {"ζ = 0": [0, 0, 0, 68, 91, 113, 113, 114, 116, 127, 132, 138, 140, 143, 171, 179, 189, 194, 219, 237, 237, 238, 239, 260, 269, 278, 295, 296, 323, 336, 337, 349, 350, 362, 418, 449, 532, 553, 575, 634, 635, 637], "ζ = 1/2*": [78, 84, 89, 99, 105, 110, 113, 116, 120, 142, 148, 151, 152, 160, 163, 170, 186, 191, 198, 205, 215, 221, 237, 243, 292, 294, 300, 301, 317, 319, 334, 334, 361, 362, 383, 469, 556, 559, 566, 614, 656, 657], "ζ = 1": [65, 65, 70, 90, 95, 96, 114, 116, 128, 128, 134, 140, 143, 147, 153, 166, 172, 189, 215, 217, 222, 234, 242, 260, 274, 279, 282, 298, 298, 336, 338, 349, 349, 355, 393, 477, 531, 546, 590, 634, 635, 637]}, "(0, ζ, 0)": {"ζ = 0": [0, 0, 0, 68, 91, 113, 113, 114, 116, 127, 132, 138, 140, 143, 171, 179, 189, 194, 219, 237, 237, 238, 239, 260, 269, 278, 295, 296, 323, 336, 337, 349, 350, 362, 418, 449, 532, 553, 575, 634, 635, 637], "ζ = 1/2*": [40, 40, 75, 81, 82, 106, 106, 116, 120, 120, 133, 134, 149, 156, 166, 166, 177, 184, 222, 225, 234, 237, 239, 260, 277, 278, 296, 297, 307, 337, 337, 348, 350, 366, 382, 473, 531, 549, 583, 634, 635, 637], "ζ = 1": [65, 65, 70, 90, 95, 96, 114, 116, 128, 128, 134, 140, 143, 147, 153, 166, 172, 189, 215, 217, 222, 234, 242, 260, 274, 279, 282, 298, 298, 336, 338, 349, 349, 355, 393, 477, 531, 546, 590, 634, 635, 637]}, "(0, 0, ζ)": {"ζ = 0": [0, 0, 0, 68, 91, 113, 113, 114, 116, 127, 132, 138, 140, 143, 171, 179, 189, 194, 219, 237, 237, 238, 239, 260, 269, 278, 295, 296, 323, 336, 337, 349, 350, 362, 418, 449, 532, 553, 575, 634, 635, 637], "ζ = 1/4*": [44, 49, 80, 85, 99, 104, 110, 117, 123, 128, 135, 141, 150, 156, 173, 179, 186, 192, 208, 210, 220, 238, 244, 261, 283, 284, 293, 308, 319, 324, 327, 344, 352, 356, 436, 450, 532, 560, 572, 623, 646, 650], "ζ = 1/2": [78, 79, 86, 90, 108, 111, 112, 113, 119, 120, 145, 151, 171, 171, 174, 183, 186, 189, 191, 201, 212, 229, 238, 245, 295, 300, 301, 302, 305, 320, 333, 337, 338, 363, 450, 451, 531, 565, 569, 617, 657, 658]}}, "density_of_states": {"bin_width_cm-1": 40, "percent_of_modes": [0, 3, 16, 14, 10, 9, 6, 12, 7, 5, 1, 2, 1, 4, 3, 4, 3]}, "mean_frequency_cm-1": 270, "mean_frequency_by_element_cm-1": {"Sr": 133, "Fe": 264, "Pt": 198, "O": 349}, "debye_temperature_of_the_mean_frequency_K": 519, "widest_gap_cm-1": 41, "branch_groups": [{"branches": 36, "range_cm-1": [0, 490], "kinetic_energy_percent": {"O": 51, "Sr": 33}}, {"branches": 3, "range_cm-1": [531, 590], "kinetic_energy_percent": {"O": 95}}, {"branches": 3, "range_cm-1": [599, 658], "kinetic_energy_percent": {"O": 96}}], "zero_point_energy_meV_per_atom": 50.3, "vibrational_free_energy_meV_per_atom": {"50 K": 50, "100 K": 48, "200 K": 35, "298 K": 13, "600 K": -92, "1000 K": -289}, "vibrational_entropy_J_per_K_mol_atoms": {"50 K": 1.8, "100 K": 7.0, "200 K": 17.2, "298 K": 25.0, "600 K": 40.9, "1000 K": 53.3}, "isochoric_heat_capacity_J_per_K_mol_atoms": {"50 K": 4.3, "100 K": 11.0, "200 K": 18.1, "298 K": 21.1, "600 K": 23.8, "1000 K": 24.5}, "isochoric_specific_heat_at_298_K_J_per_g_K": 0.405, "mean_on_site_force_constant_N_per_m": {"Sr": 104, "Fe": 253, "Pt": 662, "O": 140}, "rms_displacement_along_one_axis_at_298_K_Å": {"Sr": 0.082, "Fe": 0.062, "Pt": 0.052, "O": 0.099}, "rms_displacement_along_one_axis_at_0_K_Å": {"Sr": 0.04, "Fe": 0.037, "Pt": 0.025, "O": 0.063}, "rms_displacement_by_axis_at_298_K_Å": {"Sr": {"a": 0.088, "b": 0.068, "c": 0.088}, "Fe": {"a": 0.059, "b": 0.067, "c": 0.059}, "Pt": {"a": 0.05, "b": 0.056, "c": 0.05}, "O": {"a": 0.098, "b": 0.101, "c": 0.098}}}, "ground_state": {"method": "r²SCAN+U", "program": "dft", "energy_above_hull_meV_per_atom": 6, "magnetic_order": "ferromagnetic", "kind_of_order_is_decided_in_this_method": false}, "notes_on_the_results": {"notes": ["The zone's boundary is listed only where a wave doubles the cell. The softest mode there has 41% of its kinetic energy on Sr, 33% on Pt and 17% on O, and moves the atoms mostly along c.", "It's calculated as a metal, without LO–TO splitting, so if the real crystal has a gap, the top of each band of modes may be too low.", "The forces are those of its calculated ferromagnetic order at 0 K.", "The remaining notes are on the crystal's structure and ground state.", "The magnetic order is undecided, since the lowest states are too close to rank with confidence.", "The ground state's Fermi level lies about 0.4 eV below a gap of about 0.9 eV, with 1 hole between them for every 14 atoms.", "The crystal comes out as a metal with its U, which suits insulators: a U favours moments, and an order of charges or orbitals that would open a gap can be missed.", "Spin–orbit coupling takes the ground state's density of states at the Fermi level from 0.40 to 0.49 per eV per atom."]}, "run_times": {"this_property": ["r²SCAN+U single point, 65 runs (spin-polarised): from 32 s (14 atoms, 256 k-points) to 1.7 min (28 atoms, 128 k-points) on 16 vCPUs, summing to 78 min.", "phonopy, phonon spectrum and thermal properties from given force constants (14 atoms): 2 s on 4 vCPUs (AMD EPYC).", "phonopy, phonon density of states from given force constants (14 atoms): 2 s on 4 vCPUs (AMD EPYC).", "phonopy, phonon dispersion from given force constants (14 atoms): 2 s on 4 vCPUs (AMD EPYC).", "Together these used 21 vCPU-hours."]}}